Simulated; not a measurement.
{"formula": "BaSnO3", "space_group": "Pm-3m", "property": "the band gap in LAK, TASK, mTASK or HLE17, semilocal stand-ins for a hybrid", "method": {"name": "a meta-GGA made for gaps, starting from the crystal as relaxed in r²SCAN", "program": "VASP 6.6.1", "settings": {"functional": "TASK"}, "run_in": "TASK", "in_general": "Each meta-GGA is self-consistent on the ground state's structure and magnetic order, without spin–orbit coupling. In our tests against measured gaps, mean errors for s–p semiconductors and wide-gap insulators were: TASK +0.1 and −0.5 eV, mTASK +0.4 and +0.5, LAK −0.2 and −2.4, HLE17 −0.3 and −1.7, and r²SCAN −0.6 and −2.5. All were low for oxides with empty d shells, and TASK averaged −0.7 in oxides and fluorides. VASP gives the levels, and our own scripts find the band edges. Any check in GPAW calls Libxc through a wrapper of our own for LAK and HLE17, and makes some of its PAW files afresh."}, "values": {"band_gap_in_TASK_in_eV": 2.3, "excess_of_the_least_direct_gap_over_the_band_gap_in_TASK_in_eV": 0.51}, "structure": {"cell": {"a": 4.131}, "sites": [["Ba", "1a", 0, 0, 0], ["Sn", "1b", 0.5, 0.5, 0.5], ["O", "3c", 0, 0.5, 0.5]], "relaxed_in": "r²SCAN", "starting_structure": "a measured one from the Crystallography Open Database"}, "notes_on_the_results": {"notes": ["Band gap in TASK, by VASP, on the structure that r²SCAN gave: 2.30 eV, indirect, from R to Γ. The least direct gap is 2.81 eV, at Γ.", "Band gap in r²SCAN itself, by our DFT code in the ground state: 1.56 eV, indirect, from R to Γ."]}, "run_times": {"this_calculation": ["VASP, TASK ground state and band-edge search (5 atoms, 128 k-points): 66 s on 16 vCPUs (AMD EPYC)."]}}